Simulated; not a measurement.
{"series": "added F (2 for each (1×1) cell), on bare fcc (110) faces of the class: metal", "what_changes": "the material, and with it the slab's cell and thickness", "about": "These values are gathered from the members' own records, and the series may have further members that aren't given here. A pair of members is compared in the methods that have both. The methods disagree on it if two put it in opposite orders, each by more than any stated margin, and it's otherwise too close to tell if one is within that margin. Signs are counted likewise. A percentage is null where the mean size is within the margin. Agreement between methods doesn't show that they're right.", "quantities": [{"quantity": "the mean energy of 1/2 F₂(g) → F(surface), in eV", "methods_and_checks": ["r²SCAN+rVV10, on the lowest structures that a search on learned potentials and DFT's relaxations found. A mean or a change counts from the starting surface. RPBE and rev-vdW-DF2 are single points on the r²SCAN+rVV10 structures and lattice, and of those only rev-vdW-DF2 has dispersion. The cell keeps the untreated lattice, so a modified layer can be strained. Energies have no zero-point, thermal or spin–orbit terms, and none is a barrier. Against measurements, r²SCAN+rVV10 overbound atoms on metals by a mean 12% of their bonds (28% for halogens), where RPBE erred by 5%, and its shifts of levels were off by 38%. Both missed our marks."], "members": [{"member": "bare Al(110), at 17.8 per nm²", "note": "Back bonds broken in the cell: 36. Added atoms that lie beneath a neighbour: 4. Atoms other than H, N, O, S and halogens that lie over 1.2 Å from the starting places that they best match: 8 Al (up to 3.1 Å; 5 lifted by over 1.5 Å, and at most 2.3). With so many moved, another matching of the atoms could give far fewer broken and new bonds. New bonds among the surface's own atoms: 2 Al–Al.", "r²SCAN+rVV10": -4.86, "RPBE": -4.23, "rev-vdW-DF2": -4.61}, {"member": "bare Cu(110), at 22.3 per nm²", "note": "Back bonds broken in the cell: 24. Added atoms that lie beneath a neighbour: 4. Atoms other than H, N, O, S and halogens that lie over 1.2 Å from the starting places that they best match: 4 Cu (up to 2.2 Å; 4 lifted by over 1.5 Å, and at most 1.9).", "r²SCAN+rVV10": -2.97, "RPBE": -2.21, "rev-vdW-DF2": -2.56}], "agreement": {"margin": 0.03, "all methods": {"on_each_member's_sign": {"agree": 2, "disagree": 0}, "on_each_pair's_order": {"agree": 1, "disagree": 0}}, "RPBE against r²SCAN+rVV10": {"on_each_member's_sign": {"agree": 2, "disagree": 0}, "on_each_pair's_order": {"agree": 1, "disagree": 0}, "mean_difference": 0.695, "mean_absolute_difference_as_percent_of_the_mean_size": 17.8, "mean_absolute_difference_in_changes_between_members_as_percent_of_their_mean_size": 6.9}, "rev-vdW-DF2 against r²SCAN+rVV10": {"on_each_member's_sign": {"agree": 2, "disagree": 0}, "on_each_pair's_order": {"agree": 1, "disagree": 0}, "mean_difference": 0.33, "mean_absolute_difference_as_percent_of_the_mean_size": 8.4, "mean_absolute_difference_in_changes_between_members_as_percent_of_their_mean_size": 8.5}}}, {"quantity": "the change of the work function, in eV", "methods_and_checks": ["r²SCAN+rVV10, on the lowest structures that a search on learned potentials and DFT's relaxations found. A mean or a change counts from the starting surface. RPBE and rev-vdW-DF2 are single points on the r²SCAN+rVV10 structures and lattice, and of those only rev-vdW-DF2 has dispersion. The cell keeps the untreated lattice, so a modified layer can be strained. Energies have no zero-point, thermal or spin–orbit terms, and none is a barrier. Against measurements, r²SCAN+rVV10 overbound atoms on metals by a mean 12% of their bonds (28% for halogens), where RPBE erred by 5%, and its shifts of levels were off by 38%. Both missed our marks. A rebuilt layer's shift of levels depends on the structure that its search ended in, which all the methods share. In 76 such layers a second search moved it by a mean 22% (0.24 eV) in r²SCAN+rVV10, and by up to 2 eV, with a change of sign. It moved 78 plain overlayers' shifts by a mean 4%, and seven of those by 0.05 to 0.5 eV."], "members": [{"member": "bare Al(110), at 17.8 per nm²", "r²SCAN+rVV10": -0.27, "RPBE": -0.25, "rev-vdW-DF2": -0.21}, {"member": "bare Cu(110), at 22.3 per nm²", "r²SCAN+rVV10": 1.91, "RPBE": 1.89, "rev-vdW-DF2": 1.93}], "agreement": {"margin": 0.03, "all methods": {"on_each_member's_sign": {"agree": 2, "disagree": 0}, "on_each_pair's_order": {"agree": 1, "disagree": 0}}, "RPBE against r²SCAN+rVV10": {"on_each_member's_sign": {"agree": 2, "disagree": 0}, "on_each_pair's_order": {"agree": 1, "disagree": 0}, "mean_difference": 0.0, "mean_absolute_difference_as_percent_of_the_mean_size": 1.8, "mean_absolute_difference_in_changes_between_members_as_percent_of_their_mean_size": 1.8}, "rev-vdW-DF2 against r²SCAN+rVV10": {"on_each_member's_sign": {"agree": 2, "disagree": 0}, "on_each_pair's_order": {"agree": 1, "disagree": 0}, "mean_difference": 0.04, "mean_absolute_difference_as_percent_of_the_mean_size": 3.7, "mean_absolute_difference_in_changes_between_members_as_percent_of_their_mean_size": 1.8}}}]}